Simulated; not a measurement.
{"formula": "(C6H8N2)(C6Br2F4)", "space_group": "P-1", "property": "band gap", "method": {"name": "HSE06, without phonons or spin–orbit coupling, but for the values that name the coupling", "program": "dft", "known_error": "In our tests on crystals of molecules or rare-gas atoms, HSE06's gap was 2 to 4.6 eV narrower than our G₀W₀'s and 3.8 narrower than one measured band gap, though 0.3 above one edge of absorption."}, "notes": ["Coordinates of k are in the reciprocal axes of the conventional cell."], "structure": {"cell": {"a": 4.682, "b": 6.52, "c": 10.866, "alpha": 83.39, "beta": 84.09, "gamma": 79.09}, "sites": [["C", "2i", 0.0977, 0.004, 0.3811], ["C", "2i", 0.1678, 0.1447, 0.4558], ["C", "2i", 0.2839, 0.6208, 0.933], ["C", "2i", 0.3502, 0.3047, 0.4061], ["C", "2i", 0.3876, 0.7024, 0.0284], ["C", "2i", 0.395, 0.4181, 0.903], ["H", "2i", 0.1776, 0.0062, 0.2837], ["H", "2i", 0.2177, 0.4624, 0.4019], ["H", "2i", 0.448, 0.2766, 0.3128], ["H", "2i", 0.5232, 0.3027, 0.4667], ["N", "2i", 0.0669, 0.138, 0.5756], ["Br", "2i", 0.2589, 0.3122, 0.7702], ["F", "2i", 0.0732, 0.7408, 0.8697], ["F", "2i", 0.2735, 0.8973, 0.054]], "relaxed_in": "r²SCAN+rVV10", "starting_structure": "a measured one from the Crystallography Open Database"}, "values": {"band_gap_eV": 4.2, "gap_type": "indirect", "valence_top_at": "zone-boundary point k = (0.5, 0, 0.5)", "conduction_bottom_at": "zone-boundary point k = (0, 0.5, 0)", "least_direct_gap_eV": 4.43, "least_direct_gap_at": "zone-boundary point k = (0, 0.5, 0.5)", "band_gap_with_spin_orbit_eV": 4.2}, "ground_state": {"method": "r²SCAN+rVV10", "program": "dft", "energy_above_hull_meV_per_atom": 345, "band_gap_eV": 3.2, "magnetic_order": "none"}, "notes_on_the_results": {"notes": ["Spin–orbit coupling doesn't change the gap in r²SCAN on this structure, and so is taken not to change HSE06's."]}, "run_times": {"this_property": ["HSE06 single point with band energies (28 atoms, 18 k-points, bands at 7 k-points): 16 s on 16 vCPUs (AMD EPYC).", "r²SCAN single point (28 atoms, 30 k-points): 14 s on 4 vCPUs (AMD EPYC).", "r²SCAN single point (28 atoms, 140 k-points): 11 s on 16 vCPUs (AMD EPYC).", "r²SCAN single point with band energies, 3 runs (28 atoms, 30 k-points): from 6 s (bands at 15 k-points) to 32 s (bands at 128 k-points) on 16 vCPUs, summing to 49 s.", "r²SCAN+SOC single point with band energies (28 atoms, 30 k-points, with a search for the band edges over many further k-points): 13 s on 16 vCPUs (AMD EPYC).", "Together these used 25 vCPU-minutes.", "Of these, the runs added for a study of the band edges with spin–orbit coupling (methods run: r²SCAN, r²SCAN+SOC) used 20 vCPU-minutes.", "A calculation may also rest on runs that weren't added for it."]}}